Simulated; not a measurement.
{"formula": "GeSe", "space_group": "Pnma", "property": "infrared spectrum", "method": {"name": "r²SCAN+rVV10, from the harmonic vibrations at Γ and the Born charges, with the response to a field in r²SCAN", "program": "dft", "known_error": "In our tests of r²SCAN on 200 measured infrared and Raman lines of 41 crystals, half of the frequencies were within 1.6% and nine in ten within 7%, soft ones worst, but no intensity was compared with a measurement."}, "notes": ["The lines are at their harmonic, transverse frequencies. Stability away from Γ wasn't calculated. Only some are described one by one, mostly the strongest. Intensities are areas, averaged over directions and for a mole of the formula as it's written. A relative one has the largest as 100, and is null where symmetry forbids the line. Brackets give the direction of the field that is absorbed. Only the main shares of the kinetic energy are given. A line with no motion named may still stretch bonds.", "The remaining notes are on the crystal's structure and ground state.", "A real form can lie above another if it is made at high pressure or temperature. DFT can also misrank two forms, as r²SCAN puts rutile above anatase, and hcp Co above bcc."], "caution": "The crystal's structure or ground state is in some doubt; see the notes after the results.", "structure": {"cell": {"a": 10.957, "b": 3.798, "c": 4.547}, "sites": [["Ge", "4c", 0.1242, 0.25, 0.1164], ["Se", "4c", 0.3518, 0.25, 0.9896]], "relaxed_in": "r²SCAN+rVV10", "starting_structure": "a measured one from the Crystallography Open Database"}, "values": {"infrared_active_lines": 7, "strongest_line_cm-1": 164, "its_intensity_km_per_mol": 226, "total_intensity_km_per_mol": 550, "highest_polar_longitudinal_frequency_cm-1": 231, "lines": [{"frequency_cm-1": 35, "symmetry": "B3g", "relative_intensity": null, "raman_active": true, "kinetic_energy": "Ge 51%, Se 49%"}, {"frequency_cm-1": 81, "symmetry": "B1u (∥ c)", "relative_intensity": 2, "raman_active": false, "kinetic_energy": "Se 54%, Ge 46%"}, {"frequency_cm-1": 90, "symmetry": "B3u (∥ a)", "relative_intensity": 3, "raman_active": false, "kinetic_energy": "Ge 54%, Se 46%"}, {"frequency_cm-1": 164, "symmetry": "B2u (∥ b)", "relative_intensity": 100, "raman_active": false, "kinetic_energy": "Ge 52%, Se 48%", "motion": "stretches Ge–Se"}, {"frequency_cm-1": 178, "symmetry": "B1u (∥ c)", "relative_intensity": 11, "raman_active": false, "kinetic_energy": "Ge 53%, Se 47%", "motion": "stretches Ge–Se"}, {"frequency_cm-1": 190, "symmetry": "B3u (∥ a)", "relative_intensity": 54, "raman_active": false, "kinetic_energy": "Se 51%, Ge 49%", "motion": "stretches Ge–Se"}, {"frequency_cm-1": 201, "symmetry": "B1u (∥ c)", "relative_intensity": 60, "raman_active": false, "kinetic_energy": "Ge 53%, Se 47%", "motion": "stretches Ge–Se"}, {"frequency_cm-1": 214, "symmetry": "B3u (∥ a)", "relative_intensity": 14, "raman_active": false, "kinetic_energy": "Se 51%, Ge 49%", "motion": "stretches Ge–Se"}, {"frequency_cm-1": 236, "symmetry": "B2g", "relative_intensity": null, "raman_active": true, "kinetic_energy": "Ge 51%, Se 49%", "motion": "stretches Ge–Se"}], "all_absorbing_lines_cm-1": [81, 90, 164, 178, 190, 201, 214], "their_relative_intensities": [2, 3, 100, 11, 54, 60, 14]}, "ground_state": {"method": "r²SCAN+rVV10", "program": "dft", "energy_above_hull_meV_per_atom": 29, "magnetic_order": "none"}, "notes_on_the_results": {"notes": ["By symmetry, the optical modes are 4Ag + 2B1g + 4B2g + 2B3g, seen in Raman spectra alone; 3B1u + B2u + 3B3u, seen in infrared spectra alone; and 2Au, seen in neither.", "The Born charges, as means over directions and each element's atoms, are 2.59 for Ge and −2.59 for Se.", "The remaining notes are on the crystal's structure and ground state.", "The crystal lies 29 meV per atom above another structure of this formula, one from Alexandria in space group R-3m.", "At its size, the gap in r²SCAN+rVV10 is typically 20 to 40% too narrow, by our tests, and can be under half the real one."]}, "run_times": {"this_property": ["r²SCAN+rVV10 finite-difference Γ-point phonons with their ground state (8 atoms, 120 k-points): 2.5 min on 16 vCPUs (AMD EPYC).", "r²SCAN DFPT permittivity and Born charges with their ground state (8 atoms, 120 k-points, 288-point k-mesh for the field's response in a reduced basis): 3.1 min on 16 vCPUs (AMD EPYC).", "Together these used 90 vCPU-minutes."]}}